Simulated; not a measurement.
{"formula": "C7H5ClN4O", "space_group": "P2_1/c", "property": "refractive index and optical absorption", "method": {"name": "r²SCAN+rVV10 by independent particles, moved to HSE06's gap, without excitons, local fields, phonons or spin–orbit coupling", "program": "dft", "known_error": "In our tests on three crystals of molecules or rare-gas atoms the refractive index was 6 to 9% too high, partly because their relaxed cells are denser than the measured ones."}, "notes": ["Local fields, which are strong in a molecule or a molecular ion, would lower the index most along its bonds, and can halve the birefringence, though they hardly changed a carbonate's.", "The onsets rest on HSE06's gap, which is too narrow in such crystals, and leave out excitons, which lower a real edge and so take back much of that error, or reverse it. In our two tests, that gap lay 0.3 and 0.4 eV above the measured edge of absorption.", "Coordinates of k are in the reciprocal axes of the conventional cell.", "The remaining notes are on the crystal's structure and ground state.", "In a crystal of molecules, the gap in r²SCAN+rVV10 was typically 35 to 45% narrower than by G₀W₀ in our tests."], "values": {"refractive_index_at_long_wavelengths": 1.8, "electronic_permittivity": 3.24, "refractive_index_at_589_nm": 1.85, "refractive_index_at_589_nm_by_polarisation": {"along b": 1.7, "at 26° from a": 1.79, "at 36° from c": 2.03}, "birefringence_at_long_wavelengths": 0.296, "birefringence_at_589_nm": 0.333, "abbe_number": 23, "onset_of_direct_absorption_at_1_per_μm_eV": 4.68, "onset_above_band_gap_eV": 0.05, "onset_of_direct_absorption_at_10_per_μm_eV": 4.69, "direct_absorption_at_589_nm_per_μm": 0, "efficiency_of_an_ideal_solar_cell_0.5_μm_thick_by_direct_absorption_percent": 0.0}, "structure": {"cell": {"a": 7.297, "b": 6.109, "c": 17.831, "beta": 100.32}, "sites": [["C", "4e", 0.1435, 0.0305, 0.2251], ["C", "4e", 0.1635, 0.6288, 0.6714], ["C", "4e", 0.225, 0.4981, 0.8011], ["C", "4e", 0.2652, 0.6816, 0.1931], ["C", "4e", 0.3249, 0.6892, 0.8214], ["C", "4e", 0.3291, 0.7291, 0.9617], ["C", "4e", 0.3474, 0.6496, 0.2688], ["H", "4e", 0.066, 0.1791, 0.208], ["H", "4e", 0.0996, 0.6054, 0.6123], ["H", "4e", 0.213, 0.1245, 0.3439], ["H", "4e", 0.2804, 0.558, 0.1511], ["H", "4e", 0.4266, 0.503, 0.2874], ["O", "4e", 0.2275, 0.2099, 0.964], ["N", "4e", 0.3822, 0.2361, 0.0053], ["N", "4e", 0.4079, 0.72, 0.8994], ["N", "4e", 0.4049, 0.2429, 0.5798], ["N", "4e", 0.4572, 0.7445, 0.5236], ["Cl", "4e", 0.1003, 0.7166, 0.9625]], "relaxed_in": "r²SCAN+rVV10", "starting_structure": "a measured one from the Crystallography Open Database"}, "ground_state": {"method": "r²SCAN+rVV10", "program": "dft", "energy_above_hull_meV_per_atom": 482, "magnetic_order": "none"}, "notes_on_the_results": {"notes": ["Every transition is moved up by 0.92 eV, which makes the least direct gap 4.68 eV, as in HSE06. The band gap in HSE06 is 4.63 eV, and without phonons nothing is absorbed between the two.", "The transition across r²SCAN+rVV10's least direct gap, at a point near k = (0.48, 0.18, −0.02), is weak: its Kane energy 2|p|²/m is 0.71 eV, as a mean over polarisations. The first transition at that point whose mean Kane energy is 1 eV or more lies 0.11 eV higher. But absorption is strong just above that gap, so the transition across the least direct gap doesn't describe the edge.", "The polarisations' onsets lie close together: their spread, from where one reaches 1 per μm to where all do, is 0.07 eV.", "Up to 12 eV, the mean ε₂, smoothed by 0.1 eV, has peaks of 3.9 at 4.9 eV, 6.3 at 6.4 eV, 1.9 at 8.0 eV and 1.1 at 9.3 eV."]}, "run_times": {"this_property": ["HSE06 single point with band energies (72 atoms, 9 k-points, bands at 10 k-points): 84 s on 16 vCPUs (Intel Xeon).", "r²SCAN+rVV10 single point with independent-particle optics (72 atoms, 24 k-points, 315 bands, k·p interpolation between the k-points): 76 s on 16 vCPUs (Intel Xeon).", "r²SCAN+rVV10 single point with independent-particle optics (72 atoms, 24 k-points, 1 k-point for the optics, 112 empty bands): 39 s on 16 vCPUs (Intel Xeon).", "Together these used 53 vCPU-minutes."]}}